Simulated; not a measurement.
{"formula": "RbSbBrF3", "space_group": "P-1", "property": "Seebeck coefficient against doping and temperature", "of": {"carriers": "electrons"}, "method": {"name": "Boltzmann equation at a constant relaxation time, on r²SCAN's bands with spin–orbit coupling", "program": "The DFT code and BoltzTraP2 26.3.1", "known_error": "In our only tests with gaps over 1 eV in r²SCAN, on three oxides and TiCoSb, whose gaps reach 2.2 eV, it fell short of all 14 measured coefficients, typically by a third. Our checks add no k-points between the lines that a note describes, so a value can occasionally be off by several times what they show, above all where many bands cross near an edge, as in a supercell."}, "notes": ["Each mass is that of one parabolic band with as many electrons and the same conductivity or Seebeck coefficient.", "The values without an axis are for grains of all orientations side by side. In so low a symmetry the axes are the conductivity's principal ones, which are found anew at each doping and temperature.", "While one sign of carrier conducts, the coefficient depends on how the relaxation time changes with energy, and not on its length. The second set of values has scattering in proportion to the density of states, which in doped crystals missed measurements by more, nearly always falling short, and sometimes had the wrong sign.", "Doping only moves the Fermi level in the static crystal's bands, which is crude at 10²¹ per cm³. Phonon drag and polarons are left out, and whether the crystal can be so doped or so heated isn't calculated.", "The remaining notes are on the crystal's structure and ground state.", "The gap of a halide in r²SCAN is typically 25 to 35% too narrow, by our tests."], "values": {"net_doping_per_cm3": [1e+18, 1e+19, 1e+20, 1e+21], "seebeck_coefficient_microvolt_per_K": {"300 K": [-506, -310, -136, -56], "600 K": [-618, -420, -233, -88], "900 K": [-684, -486, -292, -117]}, "seebeck_coefficient_with_scattering_by_density_of_states_microvolt_per_K": {"300 K": [-451, -256, -82, 29], "600 K": [-540, -342, -151, 7], "900 K": [-604, -406, -210, -33]}, "seebeck_coefficient_by_axis_microvolt_per_K": {"best conducting": {"300 K": [-506, -310, -136, -49], "600 K": [-615, -418, -230, -83], "900 K": [-682, -484, -290, -117]}, "second": {"300 K": [-507, -312, -139, -65], "600 K": [-624, -427, -240, -96], "900 K": [-689, -491, -296, -118]}, "third": {"300 K": [-504, -308, -131, -58], "600 K": [-612, -414, -226, -87], "900 K": [-678, -480, -285, -111]}}, "conductivity_over_relaxation_time_1e18_per_ohm_m_s": {"300 K": [0.026, 0.26, 2.4, 15], "600 K": [0.019, 0.19, 1.8, 11], "900 K": [0.013, 0.13, 1.2, 8.4]}, "conductivity_over_relaxation_time_by_axis_1e18_per_ohm_m_s": {"best conducting": {"300 K": [0.04, 0.4, 3.7, 22], "600 K": [0.03, 0.3, 2.8, 16], "900 K": [0.019, 0.19, 1.8, 12]}, "second": {"300 K": [0.025, 0.25, 2.3, 16], "600 K": [0.019, 0.19, 1.8, 12], "900 K": [0.013, 0.13, 1.2, 9.0]}, "third": {"300 K": [0.013, 0.13, 1.2, 6.3], "600 K": [0.0094, 0.093, 0.86, 5.0], "900 K": [0.006, 0.06, 0.57, 3.8]}}, "fermi_level_above_the_conduction_band_bottom_eV": {"300 K": [-0.09, -0.03, 0.06, 0.21], "600 K": [-0.24, -0.12, 0.01, 0.18], "900 K": [-0.44, -0.26, -0.08, 0.13]}, "conductivity_mass_in_electron_masses": {"300 K": [1.1, 1.1, 1.2, 1.9], "600 K": [1.4, 1.5, 1.6, 2.5], "900 K": [2.2, 2.2, 2.3, 3.4]}, "seebeck_mass_in_electron_masses": {"300 K": [1.1, 1.1, 1.1, 1.9], "600 K": [1.3, 1.3, 1.4, 1.6], "900 K": [1.5, 1.5, 1.5, 1.4]}, "highest_power_factor_over_relaxation_time_1e10_W_per_m_K2_s": {"300 K": 4.9, "600 K": 12, "900 K": 14}, "doping_at_that_power_factor_per_cm3": {"300 K": 7e+20, "600 K": 3e+20, "900 K": 4e+20}, "seebeck_coefficient_at_that_power_factor_microvolt_per_K": {"300 K": -67, "600 K": -152, "900 K": -180}, "with_a_coefficient_of_at_least_100_microvolt_per_K": {"highest_power_factor_over_relaxation_time_1e10_W_per_m_K2_s": {"300 K": 4.5}, "doping_at_that_power_factor_per_cm3": {"300 K": 1e+20}, "seebeck_coefficient_at_that_power_factor_microvolt_per_K": {"300 K": -127}}, "gap_of_these_bands_eV": 4.11}, "structure": {"cell": {"a": 4.494, "b": 7.7, "c": 8.97, "alpha": 110.45, "beta": 100.04, "gamma": 104.07}, "sites": [["Rb", "2i", 0.0148, 0.189, 0.3504], ["Sb", "2i", 0.314, 0.6608, 0.2078], ["Br", "2i", 0.437, 0.2675, 0.0714], ["F", "2i", 0.2209, 0.2584, 0.6988], ["F", "2i", 0.305, 0.6232, 0.415], ["F", "2i", 0.3962, 0.9446, 0.3189]], "relaxed_in": "r²SCAN", "starting_structure": "a measured one from the Crystallography Open Database"}, "ground_state": {"method": "r²SCAN", "program": "dft", "energy_above_hull_meV_per_atom": 0, "magnetic_order": "none"}, "notes_on_the_results": {"notes": ["The bands have a gap of 4.11 eV, against a gap of 4.19 eV without spin–orbit coupling.", "Within 0.3 eV of their bottom, the conduction bands have minima at the zone-boundary point k = (0, 0.5, −0.5) (one valley) and at a point near k = (−0.29, 0.18, 0.25) (2 valleys, 0.17 eV higher). Here k is in the reciprocal axes of the conventional cell. Valleys with a barrier of under 15 meV between them count as one. Where two bands cross, the interpolation can make the crossing look like a valley.", "The sums count the calculated bands' states within 1.2 eV of the band edges, with BoltzTraP2's limit on the Fermi function's argument (fd._FD_XMAX) set to 60. For the second set, our script finds the mean squared velocity at each energy in bins of 0.005 meV, on up to eight randomly shifted k-meshes.", "BoltzTraP2 interpolated the bands from 1,044 k-points that symmetry leaves distinct, and misses further points near the edges by about 1 meV. The crystal's lattice planes lie up to 8.1 Å apart, so each k-point near a band edge was put on a line of 16 across the zone, at right angles to those planes. As a check, the sums were repeated with lines of half as many, and with a Fourier series that is smoother from one line to the next, each time with other random shifts. That changes the given tables of Seebeck coefficients and conductivities by 1% or less, with a coefficient's size taken as at least 86 μV/K and at most 500.", "The highest power factor is sought among the dopings of 10¹⁷ to 10²¹ per cm³ that give the coefficient the carriers' own sign, and leave the Fermi level within 0.5 eV of the gap. At 300 K its coefficient is under 100 μV/K in size, so the carriers' own conduction of heat would leave a poor thermoelectric."]}, "run_times": {"this_property": ["r²SCAN+SOC single point with band energies, 2 runs (12 atoms, 45 k-points): 30 s (bands at 108 k-points) and 34 s (bands at 86 k-points) on 16 vCPUs (AMD EPYC).", "r²SCAN+SOC single point with band energies, 4 runs (12 atoms, 45 k-points, bands at 224 k-points): 91 s to 1.7 min each on 16 vCPUs (Intel Xeon), summing to 6.6 min.", "BoltzTraP2, band interpolation and Boltzmann transport, 3 runs (12 atoms, 9 bands): from 13 s (524 irreducible k-points) to 19 s (1,044 irreducible k-points) on 4 vCPUs (AMD EPYC), summing to 46 s.", "BoltzTraP2, band interpolation and search for valleys (12 atoms, 9 bands, 154 irreducible k-points): 3 s on 4 vCPUs (AMD EPYC).", "Together these used 2.1 vCPU-hours."]}}